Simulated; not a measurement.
{"series": "Ions by the loss of NEt2 from Al(NEt2)X2, in the gas", "what_changes": "the ligand X", "about": "These values are gathered from the members' own records, and the series may have further members that aren't given here. A pair of members is compared in the methods that have both. The methods disagree on it if two put it in opposite orders, each by more than any stated margin, and it's otherwise too close to tell if one is within that margin. Signs are counted likewise. A percentage is null where the mean size is within the margin. Agreement between methods doesn't show that they're right.", "quantities": [{"quantity": "the threshold at 0 K of dissociative attachment, with the electron on what is lost, in eV", "methods_and_checks": ["A threshold is the least energy that an electron has to bring for the parts at rest, with no barrier or resonance calculated, and a negative one means that the step gives out energy. Single points in PySCF, in a triple-zeta basis with diffuse functions (quadruple zeta for CCSD(T)), on ωB97X-D3(BJ) structures, with a shared spin–orbit shift and, unless the value is vertical, zero-point energy. A member may never have been made. Each ion has the lowest form that any start reached. Other isomers weren't searched for, and may lie lower. Thresholds of attachment aren't checked against measurements."], "members": [{"member": "e⁻ + AlH2(NEt2) → AlH2 + NEt2⁻ (X = H)", "ωB97M-V": 3.39, "PBE0-D3(BJ)": 3.2, "r²SCAN-D4": 3.1, "B2GP-PLYP-D3(BJ)": 3.36, "CCSD(T)": 3.35}, {"member": "e⁻ + AlMe2(NEt2) → AlMe2 + NEt2⁻ (X = Me)", "ωB97M-V": 3.44, "PBE0-D3(BJ)": 3.22, "r²SCAN-D4": 3.12, "B2GP-PLYP-D3(BJ)": 3.37, "CCSD(T)": 3.39}, {"member": "e⁻ + AlCl2(NEt2) → AlCl2 + NEt2⁻ (X = Cl)", "ωB97M-V": 3.35, "PBE0-D3(BJ)": 3.16, "r²SCAN-D4": 3.04, "B2GP-PLYP-D3(BJ)": 3.32, "CCSD(T)": 3.32}], "agreement": {"margin": 0.05, "all methods": {"on_each_member's_sign": {"agree": 3, "disagree": 0}, "on_each_pair's_order": {"agree": 0, "disagree": 0, "too_close_to_tell": 3}}, "PBE0-D3(BJ) against ωB97M-V": {"on_each_member's_sign": {"agree": 3, "disagree": 0}, "on_each_pair's_order": {"agree": 1, "disagree": 0, "too_close_to_tell": 2}, "mean_difference": -0.2, "mean_absolute_difference_as_percent_of_the_mean_size": 5.9, "mean_absolute_difference_in_changes_between_members_as_percent_of_their_mean_size": 33.3}, "r²SCAN-D4 against ωB97M-V": {"on_each_member's_sign": {"agree": 3, "disagree": 0}, "on_each_pair's_order": {"agree": 1, "disagree": 0, "too_close_to_tell": 2}, "mean_difference": -0.307, "mean_absolute_difference_as_percent_of_the_mean_size": 9.0, "mean_absolute_difference_in_changes_between_members_as_percent_of_their_mean_size": 33.3}, "B2GP-PLYP-D3(BJ) against ωB97M-V": {"on_each_member's_sign": {"agree": 3, "disagree": 0}, "on_each_pair's_order": {"agree": 0, "disagree": 0, "too_close_to_tell": 3}, "mean_difference": -0.0433, "mean_absolute_difference_as_percent_of_the_mean_size": 1.3, "mean_absolute_difference_in_changes_between_members_as_percent_of_their_mean_size": 44.4}, "CCSD(T) against ωB97M-V": {"on_each_member's_sign": {"agree": 3, "disagree": 0}, "on_each_pair's_order": {"agree": 1, "disagree": 0, "too_close_to_tell": 2}, "mean_difference": -0.04, "mean_absolute_difference_as_percent_of_the_mean_size": 1.2, "mean_absolute_difference_in_changes_between_members_as_percent_of_their_mean_size": 22.2}}}, {"quantity": "the threshold at 0 K of dissociative ionisation, in eV", "methods_and_checks": ["A threshold is the least energy that an electron has to bring for the parts at rest, with no barrier or resonance calculated, and a negative one means that the step gives out energy. Single points in PySCF, in a triple-zeta basis with diffuse functions (quadruple zeta for CCSD(T)), on ωB97X-D3(BJ) structures, with a shared spin–orbit shift and, unless the value is vertical, zero-point energy. A member may never have been made. Each ion has the lowest form that any start reached. Other isomers weren't searched for, and may lie lower. The check that follows covers only the members that are marked as within it. On 16 measured thresholds of dissociative ionisation (of halomethanes, three hydrides and three carbonyls), ωB97M-V is off by a mean of 0.25 eV (2.1%), which passes the limit of 3% that was set beforehand, as do its trends."], "members": [{"member": "e⁻ + AlH2(NEt2) → AlH2⁺ + NEt2 + 2 e⁻ (X = H)", "ωB97M-V": 11.02, "PBE0-D3(BJ)": 11.0, "r²SCAN-D4": 10.99, "B2GP-PLYP-D3(BJ)": 11.08, "CCSD(T)": 11.18}, {"member": "e⁻ + AlMe2(NEt2) → AlMe2⁺ + NEt2 + 2 e⁻ (X = Me)", "ωB97M-V": 10.1, "PBE0-D3(BJ)": 10.0, "r²SCAN-D4": 9.98, "B2GP-PLYP-D3(BJ)": 10.15, "CCSD(T)": 10.29}, {"member": "e⁻ + AlCl2(NEt2) → AlCl2⁺ + NEt2 + 2 e⁻ (X = Cl)", "ωB97M-V": 11.74, "PBE0-D3(BJ)": 11.67, "r²SCAN-D4": 11.6, "B2GP-PLYP-D3(BJ)": 11.8, "CCSD(T)": 11.87}], "agreement": {"margin": 0.05, "all methods": {"on_each_member's_sign": {"agree": 3, "disagree": 0}, "on_each_pair's_order": {"agree": 3, "disagree": 0}}, "PBE0-D3(BJ) against ωB97M-V": {"on_each_member's_sign": {"agree": 3, "disagree": 0}, "on_each_pair's_order": {"agree": 3, "disagree": 0}, "mean_difference": -0.0633, "mean_absolute_difference_as_percent_of_the_mean_size": 0.6, "mean_absolute_difference_in_changes_between_members_as_percent_of_their_mean_size": 4.9}, "r²SCAN-D4 against ωB97M-V": {"on_each_member's_sign": {"agree": 3, "disagree": 0}, "on_each_pair's_order": {"agree": 3, "disagree": 0}, "mean_difference": -0.0967, "mean_absolute_difference_as_percent_of_the_mean_size": 0.9, "mean_absolute_difference_in_changes_between_members_as_percent_of_their_mean_size": 6.7}, "B2GP-PLYP-D3(BJ) against ωB97M-V": {"on_each_member's_sign": {"agree": 3, "disagree": 0}, "on_each_pair's_order": {"agree": 3, "disagree": 0}, "mean_difference": 0.0567, "mean_absolute_difference_as_percent_of_the_mean_size": 0.5, "mean_absolute_difference_in_changes_between_members_as_percent_of_their_mean_size": 0.6}, "CCSD(T) against ωB97M-V": {"on_each_member's_sign": {"agree": 3, "disagree": 0}, "on_each_pair's_order": {"agree": 3, "disagree": 0}, "mean_difference": 0.16, "mean_absolute_difference_as_percent_of_the_mean_size": 1.5, "mean_absolute_difference_in_changes_between_members_as_percent_of_their_mean_size": 3.7}}}, {"quantity": "the threshold at 0 K of dissociative attachment, with the electron on what remains, in eV", "methods_and_checks": ["A threshold is the least energy that an electron has to bring for the parts at rest, with no barrier or resonance calculated, and a negative one means that the step gives out energy. Single points in PySCF, in a triple-zeta basis with diffuse functions (quadruple zeta for CCSD(T)), on ωB97X-D3(BJ) structures, with a shared spin–orbit shift and, unless the value is vertical, zero-point energy. A member may never have been made. Each ion has the lowest form that any start reached. Other isomers weren't searched for, and may lie lower. Thresholds of attachment aren't checked against measurements."], "members": [{"member": "e⁻ + AlH2(NEt2) → AlH2⁻ + NEt2 (X = H)", "ωB97M-V": 2.94, "PBE0-D3(BJ)": 2.78, "r²SCAN-D4": 2.77, "B2GP-PLYP-D3(BJ)": 3.1, "CCSD(T)": 2.96}, {"member": "e⁻ + AlMe2(NEt2) → AlMe2⁻ + NEt2 (X = Me)", "ωB97M-V": 3.17, "PBE0-D3(BJ)": 3.03, "r²SCAN-D4": 3.0, "B2GP-PLYP-D3(BJ)": 3.24, "CCSD(T)": 3.14}, {"member": "e⁻ + AlCl2(NEt2) → AlCl2⁻ + NEt2 (X = Cl)", "ωB97M-V": 1.58, "PBE0-D3(BJ)": 1.51, "r²SCAN-D4": 1.55, "B2GP-PLYP-D3(BJ)": 1.74, "CCSD(T)": 1.7}], "agreement": {"margin": 0.05, "all methods": {"on_each_member's_sign": {"agree": 3, "disagree": 0}, "on_each_pair's_order": {"agree": 3, "disagree": 0}}, "PBE0-D3(BJ) against ωB97M-V": {"on_each_member's_sign": {"agree": 3, "disagree": 0}, "on_each_pair's_order": {"agree": 3, "disagree": 0}, "mean_difference": -0.123, "mean_absolute_difference_as_percent_of_the_mean_size": 4.8, "mean_absolute_difference_in_changes_between_members_as_percent_of_their_mean_size": 5.7}, "r²SCAN-D4 against ωB97M-V": {"on_each_member's_sign": {"agree": 3, "disagree": 0}, "on_each_pair's_order": {"agree": 3, "disagree": 0}, "mean_difference": -0.123, "mean_absolute_difference_as_percent_of_the_mean_size": 4.8, "mean_absolute_difference_in_changes_between_members_as_percent_of_their_mean_size": 8.8}, "B2GP-PLYP-D3(BJ) against ωB97M-V": {"on_each_member's_sign": {"agree": 3, "disagree": 0}, "on_each_pair's_order": {"agree": 3, "disagree": 0}, "mean_difference": 0.13, "mean_absolute_difference_as_percent_of_the_mean_size": 5.1, "mean_absolute_difference_in_changes_between_members_as_percent_of_their_mean_size": 5.7}, "CCSD(T) against ωB97M-V": {"on_each_member's_sign": {"agree": 3, "disagree": 0}, "on_each_pair's_order": {"agree": 3, "disagree": 0}, "mean_difference": 0.0367, "mean_absolute_difference_as_percent_of_the_mean_size": 2.2, "mean_absolute_difference_in_changes_between_members_as_percent_of_their_mean_size": 9.4}}}]}